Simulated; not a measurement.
{"formula": "SrCu9Si4", "space_group": "I4/mcm", "property": "optical response and colour of a metal", "method": {"name": "r²SCAN", "program": "dft", "known_error": "In our tests on 21 metals, its reflectance near 633 nm missed the measured one by 4 percentage points in the median, but by 19 to 28 in copper, TiN and AuAl₂, and in an earlier test by 38 in VN."}, "notes": ["The spectrum is that of independent particles, without local fields or spin–orbit coupling. The free electrons' damping isn't calculated, but taken as 0.1 eV. The transitions between bands are smeared by 0.1 eV, and their lifetimes, which would smooth peaks and dips, are left out.", "A reflectance is a flat surface's at normal incidence, and the colour is that of its mirror reflection in daylight. They and ε are means over polarisations. The film is free-standing and has that mean ε, and the sunlight is AM1.5G. The sphere is far smaller than the wavelength, and a value for a range is a mean over photon energy.", "r²SCAN puts the filled d bands of Cu too high, so any transitions from them begin too low, in a true metal by some tenths of an eV.", "The lowest plasmon is taken as the first energy at which ε₁ rises through zero with an ε₂ under 2, or under 5 if that zero is sharp. The strongest peak of energy loss can lie far higher. Over 8 eV ε₁ often grazes zero, so the plasmon can be many eV wide, and another zero could have counted. Its energy hasn't been tested against measurement."], "structure": {"cell": {"a": 8.087, "c": 11.531}, "sites": [["Sr", "4a", 0, 0, 0.25], ["Cu", "4d", 0, 0.5, 0], ["Cu", "16k", 0.0643, 0.2041, 0], ["Cu", "16l", 0.1229, 0.6229, 0.3176], ["Si", "16l", 0.1758, 0.6758, 0.1157]], "relaxed_in": "r²SCAN", "starting_structure": "a measured one from the Crystallography Open Database"}, "values": {"unscreened_plasma_energy_of_free_electrons_eV": 3.26, "least_unscreened_plasma_energy_over_polarisations_eV": 2.62, "polarisation_of_plasmon_and_onset": "across c", "lowest_plasmon_eV": 16.49, "interband_onset_eV": null, "reflectance_percent": {"450 nm": 55, "550 nm": 59, "633 nm": 57, "650 nm": 56}, "permittivity_at_633_nm": {"ε1": 3.4, "ε2": 27}, "interband_ε2": {"0.5 eV": 35, "0.75 eV": 43, "1 eV": 48, "1.25 eV": 38, "1.5 eV": 28, "2 eV": 27, "3 eV": 14, "5 eV": 6.3}, "colour_CIELAB": {"L*": 81, "a*": -3, "b*": 3, "C*": 4}, "sunlight_absorbed_by_an_opaque_piece_percent": 41, "daylight_through_a_10_nm_film_percent": 17, "width_of_hyperbolic_range_eV": 0.0, "absorption_of_a_small_sphere_in_water_um2_per_um3": {"400 to 700 nm": 14, "700 to 1350 nm": 4.3}, "mean_interband_ε2_from_800_to_2500_nm": 40}, "ground_state": {"method": "r²SCAN", "program": "dft", "energy_above_hull_meV_per_atom": 0, "magnetic_order": "none"}, "notes_on_the_results": {"notes": ["The free electrons' plasma energy is 3.26 eV (3.5 across c and 2.6 along c). The plasmon is given for light polarised across c, where the crystal conducts best. That polarisation's ε₁ first rises through zero at 0.48 eV, but with an ε₂ of 42 that is too damped to count as a plasmon. The lowest zero that is sharp, or has little loss, is the plasmon at 16.49 eV.", "Up to 8 eV, the mean ε₂ of the transitions between bands has a local peak of 49 at 1.0 eV. For light polarised across c, the ε₂ of the transitions between bands is already over 1 at 0.3 eV, the lowest energy that is looked at, so no onset is given. A clear window, in which it stays under 1 just above the plasmon, is looked for only where the plasmon lies under 5 eV.", "At 633 nm, depending on the polarisation, it reflects 55% across c and 59% along c, a contrast of 4 points.", "The absorption of a small sphere of it in water has no strong, clear peak between 0.5 and 5 eV, but rises to 81 μm² per μm³ by 5 eV. The sphere's plasmon needs ε₁ near −3.5 and a small ε₂.", "From 1.26 eV to 1.71 eV, ε₁ is negative for one polarisation and positive for another, and that is the widest of several such stretches. But to count as hyperbolic it has to be larger in size than ε₂ in both, and no such range is 0.05 eV wide. Within that stretch it comes nearest at 1.48 eV, where ε is −4.0 + 30i across c and 8.8 + 26i along c."]}, "run_times": {"this_property": ["r²SCAN single point with independent-particle optics (28 atoms, 200 k-points, 127 empty bands): 54 min on 16 vCPUs (AMD EPYC)."]}}